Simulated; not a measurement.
{"film": "amorphous In–Ga–Zn oxide (In:Ga:Zn = 1:3:6)", "defect": "two H in an oxygen vacancy", "method": "Plane-wave PAW DFT in VASP 6.6.1, with the potentials In_d, Ga_d_GW, Zn, O and H, at 450 eV, in a periodic amorphous cell of about 72 metal atoms, made self-consistent at the one k-point (¼, ¼, ¼). Each run begins with a rough one in PBEsol, which in a charged cell gives a BRMIX warning, as it starts from neutral atoms. Every run is a single point at a structure that r²SCAN relaxed in our DFT code, in a cell that a learned potential had quenched. A defect's structure is a minimum from a search about one site. It needn't be the lowest there, nor its charge the stable one. The cell has one defect for about 100 O, and a uniform background cancels any charge. Its O are matched to the perfect film's by the least movement, which also names any vacant site, and a distance from the defect is from the nearest of that site and its H. r²SCAN and LAK are meta-GGAs, and HSE06 is a screened hybrid. A quadrupole coupling, as NMR sees it, is C_Q = eQV_zz/h, where V_zz is the largest principal value in size of the electric field gradient at the nucleus, with the atoms at rest and no spin. η is that tensor's asymmetry, from 0 to 1, and near 1 the sign of C_Q means little. Q is 2.85783 for ²H, −25.58 for ¹⁷O, 772 for ¹¹⁵In, 107 for ⁷¹Ga and 122 for ⁶⁷Zn, in mb (Pyykkö, Mol. Phys. 116, 1328, 2018), the last good to 8%. The cores are frozen, so their polarisation is left out. The atoms described are any H, any hydroxyl's O, the nearest metal to any H on metal and, where electrons are trapped, the nearby metal or pair of metals whose spheres gain most s electrons in r²SCAN. Beside an H, those must also match the metals that hold the electrons in our DFT code. If that leaves no O or no metal, the most changed one is added, which is that within 4 Å whose 1s level the defect moves most, up or down. In, Ga and Zn count as bonded to O within 2.65, 2.35 and 2.5 Å, and to H within 2.45, 2.2 and 2.25, and H to O within 1.3.", "film's_making": "The film is modelled by 8 cubic, periodic and stoichiometric cells of 154 atoms, with no surface and no hydrogen of their own. A learned potential cooled each from a melt, at 10 K/ps from 1,900 to 700 K, at no pressure. r²SCAN relaxed the cells to zero pressure, though a cube keeps a shear stress of about 1 GPa, and aged them: it put a vacancy (neutral, and +2) or a proton at each O, or a hydride beside each metal atom, relaxed, undid that and relaxed again, and kept any form that was over 0.04 eV lower with no O–O or metal–metal bond. A wider search can still find lower ones. A sputtered or ALD film isn't made so, and its structure may differ.", "known_errors": "Against PySCF's r²SCAN with all electrons in 11 small molecules, the gradients at In, Ga and Zn were on average 10 to 12% too small with the usual potentials, and 2 to 4% with semicore ones, which free the next s and p shells. With either they were about 4% too small at O, and 3% too large at H. In four cells of amorphous InGaZnO₄, semicore potentials raised In's by 10%, Ga's by 9% and Zn's by 4%. No value here is corrected for that. In five defects' cells with the usual potentials, a cutoff of 600 eV or four k-points moved an element's in r²SCAN by under 1% on average. No larger cell was tried, and no second code has repeated a film.", "lab_check": "Against seven measured couplings of Zn, Ga and O in crystalline oxides and hydroxides, r²SCAN's median miss was 20%, which misses our bar of 15%, LAK's 20% and HSE06's 18%. r²SCAN's were 20 to 26% too small at three Ga, 43% at the one Zn, and up to 17% too large at three O. With semicore potentials, which we tried afterwards, its median miss was 18%. We found none at In or H, or in a film.", "series": "Quadrupole couplings: pairs of H in oxygen vacancies in amorphous In–Ga–Zn oxide (In:Ga:Zn = 1:3:6)", "cell": {"name": "cell 5, site 106", "atoms_with_no_defect": "In7 Ga21 Zn42 O84", "side_Å": 12.36, "film's_density_g/cm³": 5.44}, "charge": "0", "hydrogen_is": "two H on metals", "metals_about_the_vacant_site_in_the_perfect_film": "GaZn3", "atoms_within_4_Å_of_the_defect_or_described_below,_by_their_numbers_in_this_cell,_xyz_in_Å": "the vacant site: -1.68 0.92 -1.25; H 153: 0.00 0.00 0.00; H 154: -1.64 0.55 -1.67; Ga 24: -2.74 1.50 -2.36; Zn 29: -0.83 1.38 0.68; Zn 28: -1.77 -1.15 -1.25; In 3: 1.69 0.63 -0.63; O 92: -1.96 -1.23 0.63; O 114: -3.52 2.55 -1.10; O 110: 0.51 2.43 -0.40; Zn 67: -0.27 3.02 -2.15; O 118: -1.73 2.63 -3.48; Zn 56: 0.65 0.03 2.74; O 143: 2.18 0.72 1.63; O 147: -4.06 0.55 -3.19; O 93: -3.01 -1.77 -2.74; O 102: 0.59 -1.81 2.20; O 126: -1.21 0.78 2.55; O 86: 1.31 0.15 -2.69; O 91: 2.81 -1.15 -0.27; O 103: -0.49 -2.31 -2.17; Zn 52: -0.99 -2.84 1.31; Zn 39: 2.02 -2.43 1.03; O 129: -1.71 3.09 1.30; Ga 11: -2.65 -0.32 2.08; Zn 51: -2.70 3.99 -0.11; O 117: -1.48 -0.14 -5.08; Ga 17: 0.95 -1.60 -3.03; O 111: -4.11 0.65 1.45; Ga 7: -2.57 -1.47 -4.56; O 79: -1.02 4.55 -1.13; Zn 30: -4.88 -1.13 -2.57; Zn 40: -1.56 1.78 -5.36; Zn 55: 2.38 2.55 1.92; O 133: -4.93 -1.47 -0.67; O 96: 3.39 1.73 -1.23", "nuclei": [{"nucleus": "²H of atom 153", "is": "an H on metal", "neighbours_(and_how_many_O_each_metal_has)": "Zn at 1.75 Å (3 O), In at 1.91 Å (5 O); nearest O at 2.40 and 2.52 Å", "C_Q_MHz": {"r²SCAN": -0.032, "LAK": -0.033, "HSE06": 0.033}, "η": {"r²SCAN": 0.99, "LAK": 1.0, "HSE06": 0.97}}, {"nucleus": "²H of atom 154", "is": "an H on metal", "neighbours_(and_how_many_O_each_metal_has)": "Ga at 1.61 Å (3 O), Zn at 1.76 Å (3 O); nearest O at 2.76 and 2.80 Å", "C_Q_MHz": {"r²SCAN": 0.076, "LAK": 0.078, "HSE06": 0.077}, "η": {"r²SCAN": 0.3, "LAK": 0.3, "HSE06": 0.3}}, {"nucleus": "¹⁷O of atom 111", "is": "the most changed O within 4 Å", "neighbours_(and_how_many_O_each_metal_has)": "Ga at 1.85 Å (4 O), Ga at 1.86 Å (4 O), Zn at 1.95 Å (4 O)", "from_the_defect_Å": 3.64, "in_the_perfect_film": "Ga at 1.86 Å (4 O), Ga at 1.88 Å (4 O), Zn at 1.90 Å (4 O)", "moved_from_there_Å": 0.14, "in_the_perfect_film_in_r²SCAN": {"C_Q_MHz": 4.83, "η": 0.35}, "C_Q_MHz": {"r²SCAN": 5.93, "LAK": 5.54, "HSE06": 6.13}, "η": {"r²SCAN": 0.23, "LAK": 0.24, "HSE06": 0.23}}, {"nucleus": "⁶⁷Zn of atom 29", "is": "the nearest metal to an H on metal", "neighbours": "O at 2.01, 2.01 and 2.02 Å; H at 1.75 Å; nearest metal Ga at 2.86 Å", "from_the_defect_Å": 1.75, "in_the_perfect_film": "O at 1.94, 2.00, 2.02 and 2.03 Å; nearest metal Ga at 2.74 Å", "moved_from_there_Å": 0.48, "in_the_perfect_film_in_r²SCAN": {"C_Q_MHz": -21.2, "η": 0.55}, "C_Q_MHz": {"r²SCAN": 44.8, "LAK": 45.8, "HSE06": 45.2}, "η": {"r²SCAN": 0.13, "LAK": 0.13, "HSE06": 0.14}}, {"nucleus": "⁷¹Ga of atom 24", "is": "the nearest metal to an H on metal", "neighbours": "O at 1.82, 1.83 and 1.88 Å; H at 1.61 Å; nearest metal Zn at 2.91 Å", "from_the_defect_Å": 1.61, "in_the_perfect_film": "O at 1.83, 1.83, 1.85 and 1.91 Å; nearest metal Zn at 2.87 Å", "moved_from_there_Å": 0.4, "in_the_perfect_film_in_r²SCAN": {"C_Q_MHz": 11.1, "η": 0.63}, "C_Q_MHz": {"r²SCAN": 8.4, "LAK": 8.3, "HSE06": 8.6}, "η": {"r²SCAN": 0.18, "LAK": 0.19, "HSE06": 0.22}}], "other_atoms_within_4_Å": {"columns": "the atom (and its neighbours), its distance from the defect in Å, C_Q in MHz in the perfect film in r²SCAN, the same here in r²SCAN, LAK and HSE06, and η here in r²SCAN", "rows": ["Zn 28 (3 O and 1 H, was 4 O) 1.76 26.3 -24.5 -24.7 -25.5 0.77", "In 3 (5 O and 1 H, was 5 O) 1.91 -150 119 120 -123 0.98", "O 92 (GaZn2) 2.40 4.91 6.08 5.87 6.19 0.75", "O 114 (Ga2Zn) 2.46 4.39 4.72 4.41 4.88 0.69", "O 110 (In2Zn2) 2.52 -3.13 -1.78 -1.72 -1.88 0.86", "Zn 67 (4 O, was 5 O) 2.68 12.2 16.8 17.3 17.0 0.02", "O 118 (GaZn3) 2.76 -1.94 2.64 2.53 2.71 0.83", "Zn 56 (4 O) 2.81 -9.9 10.8 11.0 10.9 0.81", "O 143 (InZn3) 2.82 -1.16 1.61 1.53 1.60 0.35", "O 147 (Ga2Zn) 2.86 4.74 4.25 3.99 4.43 0.74", "O 93 (InGaZn2) 2.90 -3.12 -2.90 -2.87 -2.94 0.40", "O 102 (Zn4) 2.91 -1.64 -1.30 -1.25 -1.33 0.45", "O 126 (GaZn3) 2.93 -1.85 -2.68 -2.58 -2.79 0.73", "O 86 (InGaZn) 2.99 4.95 4.83 4.48 5.03 0.16", "O 91 (InGaZn2) 3.04 -2.96 2.62 -2.47 2.77 0.98", "O 103 (InGaZn2) 3.13 3.28 3.67 3.45 3.79 0.62", "Zn 52 (5 O) 3.28 32.4 33.7 34.5 33.8 0.14", "Zn 39 (4 O) 3.33 -18.4 -18.7 -18.9 -19.7 0.65", "O 129 (InZn3) 3.35 -1.81 -1.16 -1.05 -1.18 0.32", "Ga 11 (4 O) 3.38 -15.9 -9.9 -9.8 -10.1 0.62", "Zn 51 (4 O) 3.43 22.2 18.4 18.6 18.8 0.61", "O 117 (GaZn2) 3.49 5.27 -5.07 -4.80 -5.26 0.98", "Ga 17 (4 O) 3.56 14.1 -14.6 -14.6 -15.4 0.94", "Ga 7 (4 O) 3.65 -20.4 -19.8 -19.8 -20.7 0.99", "O 79 (InZn3) 3.69 -2.19 -2.85 -2.75 -2.96 0.09", "Zn 30 (4 O) 3.76 13.1 14.5 14.9 14.8 0.29", "Zn 40 (5 O, was 4 O) 3.89 13.6 -10.3 -10.6 -10.8 0.70", "Zn 55 (3 O) 3.98 60.7 60.1 61.0 60.5 0.08", "O 133 (GaZn2) 3.99 5.42 5.77 5.44 5.92 0.20", "O 96 (InGaZn) 4.00 3.38 4.02 3.78 4.18 0.02"]}, "run_times": ["r²SCAN ground state, with core levels and field gradients, in VASP, 2 runs (154 to 155 atoms): 426 to 549 s each on 16 vCPUs (AMD EPYC).", "LAK ground state, with core levels and field gradients, in VASP (155 atoms): 611 s on 16 vCPUs (AMD EPYC).", "HSE06 ground state, with core levels and field gradients, in VASP (155 atoms): 1,676 s on 16 vCPUs (Intel Xeon)."]}